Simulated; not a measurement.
{"material": "amorphous Ga₀.₅Y₀.₅O₀.₉₁N₀.₃₉ on 4H-SiC", "family": "amorphous insulators on GaN and silicon carbide", "design": {"channel": "4H-SiC", "host": "Ga", "guest": "Y", "share": 0.5, "nitrogen": 0.3}, "what": "one periodic stack of amorphous Ga₀.₅Y₀.₅O₀.₉₁N₀.₃₉ and 4H-SiC(0001), with two interfaces", "formula": "Ga24Y24C120H24N22O51Si120", "method": "Quenched from the melt with the learned potential PET-MAD, and partly relaxed in r²SCAN with the channel's inner planes held. The barriers use this stack's line-up, HSE06 edges for the channel, and dielectric-dependent PBE0 edges for the vibrating glass. The channel is two mirrored halves, whose backs are capped with hydrogen and face each other across a gap.", "check_against_measurements": {"summary": "Barriers for holes were compared with 18 photoemission values from three groups, mostly of simple oxides on GaN. A change of insulator within one group's values was 0.63 eV off, against 1.03 eV for predicting no change, but among the metal oxides alone it was hardly better than predicting no change. Barriers for electrons failed the same check (1.6 eV off, no better than no change), and oxynitrides, the interface's own dipole and the other properties are unchecked.", "properties": {"barrier for holes": {"bar": "missed, with an error in a change of 0.63 eV, where 0.5 was allowed and predicting no change gives 1.03", "least_change_taken_as_resolved": "0.65 eV"}}, "failed": {"barrier for electrons": "an error in a change of 1.63 eV, against a bar of 0.50 and 1.60 for predicting no change"}}, "known_limit": "Against 12 measured cases on GaN and SiC, ten of this method's conduction edges were within about 0.8 eV, as often high as low. MgO's was about 3 eV too low, and that of an oxide of Al and Ti 1.5 eV too high. So a change in the barrier for electrons between insulators was no better than predicting none.", "caveats": ["By our own rule, a cell is partly crystallised if its cations' strongest Bragg peak is over half a perfect crystal's. Glassy ones have 0.15 to 0.4 of it, and some lie between.", "The hybrid's gaps of these glasses can miss those of real films by about 2 eV either way. Silica's is 9.9 eV against a measured 8.9 (Afanas'ev and Stesmans, 2000), and MgO's barriers on GaN are 2.3 eV for holes and 0.1 for electrons, against a measured 1.2 and 2.8 (Supardan and colleagues, 2019)."], "quench_ps": 13.8, "partly_crystallised": false, "strongest_bragg_peak_of_the_cations": 0.192, "barriers_ev": {"electrons": -0.619, "holes": 1.311}, "r2scan_gap_at_one_k_point_ev": 2.188, "largest_force_left_ev_angstrom": 0.294, "structure_from_learned_potential": {"lattice_angstrom": [[9.228, 5.328, 0.0], [-9.228, 5.328, 0.0], [0.0, 0.0, 46.814]], "sites_fractional": [["Si", 0.0038, 0.5031, 0.5872], ["Si", 0.1647, 0.8337, 0.5878], ["Si", 0.0006, 0.0069, 0.5854], ["Si", 0.1673, 0.3374, 0.5841], ["Si", 0.3341, 0.6676, 0.5875], ["Si", 0.3348, 0.1676, 0.5846], ["Si", 0.5002, 0.5023, 0.584], ["Si", 0.6674, 0.837, 0.5847], ["Si", 0.5007, 1.0, 0.5854], ["Si", 0.6707, 0.3352, 0.5844], ["Si", 0.8316, 0.668, 0.5878], ["Si", 0.8345, 0.1718, 0.5846], ["C", 0.1685, 0.6692, 0.5734], ["C", 0.3329, 0.9998, 0.5725], ["C", 0.1687, 0.1696, 0.5719], ["C", 0.3344, 0.5032, 0.5718], ["C", 0.4992, 0.8333, 0.5722], ["C", 0.5016, 0.3347, 0.5717], ["C", 0.6677, 0.669, 0.5723], ["C", 0.8341, 0.0034, 0.5715], ["C", 0.6659, 0.1672, 0.5716], ["C", 0.8367, 0.5041, 0.573], ["C", 0.9983, 0.8352, 0.5735], ["C", 0.0014, 0.3377, 0.5716], ["Si", 0.167, 0.6672, 0.5325], ["Si", 0.3328, 0.9994, 0.5319], ["Si", 0.1668, 0.1668, 0.5314], ["Si", 0.3334, 0.501, 0.5315], ["Si", 0.4993, 0.833, 0.5318], ["Si", 0.5001, 0.3333, 0.5314], ["Si", 0.6674, 0.6672, 0.5317], ["Si", 0.8335, 0.0004, 0.5314], ["Si", 0.6662, 0.1665, 0.5314], ["Si", 0.8346, 0.5014, 0.5322], ["Si", 0.9995, 0.8332, 0.5325], ["Si", 0.0002, 0.3345, 0.5316], ["C", 0.1667, 0.5, 0.5183], ["C", 0.3333, 0.8333, 0.5183], ["C", 0.1667, 1.0, 0.5183], ["C", 0.3333, 0.3333, 0.5183], ["C", 0.5, 0.6667, 0.5183], ["C", 0.5, 0.1667, 0.5183], ["C", 0.6667, 0.5, 0.5183], ["C", 0.8333, 0.8333, 0.5183], ["C", 0.6667, 1.0, 0.5183], ["C", 0.8333, 0.3333, 0.5183], ["C", 0.0, 0.6667, 0.5183], ["C", 0.0, 0.1667, 0.5183], ["Si", 0.1667, 0.5, 0.4778], ["Si", 0.3333, 0.8333, 0.4778], ["Si", 0.1667, 1.0, 0.4778], ["Si", 0.3333, 0.3333, 0.4778], ["Si", 0.5, 0.6667, 0.4778], ["Si", 0.5, 0.1667, 0.4778], ["Si", 0.6667, 0.5, 0.4778], ["Si", 0.8333, 0.8333, 0.4778], ["Si", 0.6667, 1.0, 0.4778], ["Si", 0.8333, 0.3333, 0.4778], ["Si", 0.0, 0.6667, 0.4778], ["Si", 0.0, 0.1667, 0.4778], ["C", 0.1667, 0.6667, 0.4643], ["C", 0.3333, 0.0, 0.4643], ["C", 0.1667, 0.1667, 0.4643], ["C", 0.3333, 0.5, 0.4643], ["C", 0.5, 0.8333, 0.4643], ["C", 0.5, 0.3333, 0.4643], ["C", 0.6667, 0.6667, 0.4643], ["C", 0.8333, 0.0, 0.4643], ["C", 0.6667, 0.1667, 0.4643], ["C", 0.8333, 0.5, 0.4643], ["C", 0.0, 0.8333, 0.4643], ["C", 0.0, 0.3333, 0.4643], ["Si", 0.1667, 0.6667, 0.424], ["Si", 0.3333, 0.0, 0.424], ["Si", 0.1667, 0.1667, 0.424], ["Si", 0.3333, 0.5, 0.424], ["Si", 0.5, 0.8333, 0.424], ["Si", 0.5, 0.3333, 0.424], ["Si", 0.6667, 0.6667, 0.424], ["Si", 0.8333, 0.0, 0.424], ["Si", 0.6667, 0.1667, 0.424], ["Si", 0.8333, 0.5, 0.424], ["Si", 0.0, 0.8333, 0.424], ["Si", 0.0, 0.3333, 0.424], ["C", 1.0, 0.5, 0.4107], ["C", 0.1667, 0.8333, 0.4107], ["C", 0.0, 0.0, 0.4107], ["C", 0.1667, 0.3333, 0.4107], ["C", 0.3333, 0.6667, 0.4107], ["C", 0.3333, 0.1667, 0.4107], ["C", 0.5, 0.5, 0.4107], ["C", 0.6667, 0.8333, 0.4107], ["C", 0.5, 1.0, 0.4107], ["C", 0.6667, 0.3333, 0.4107], ["C", 0.8333, 0.6667, 0.4107], ["C", 0.8333, 0.1667, 0.4107], ["Si", 1.0, 0.5, 0.3703], ["Si", 0.1667, 0.8333, 0.3703], ["Si", 0.0, 0.0, 0.3703], ["Si", 0.1667, 0.3333, 0.3703], ["Si", 0.3333, 0.6667, 0.3703], ["Si", 0.3333, 0.1667, 0.3703], ["Si", 0.5, 0.5, 0.3703], ["Si", 0.6667, 0.8333, 0.3703], ["Si", 0.5, 1.0, 0.3703], ["Si", 0.6667, 0.3333, 0.3703], ["Si", 0.8333, 0.6667, 0.3703], ["Si", 0.8333, 0.1667, 0.3703], ["C", 0.1667, 0.6667, 0.3568], ["C", 0.3333, 0.0, 0.3568], ["C", 0.1667, 0.1667, 0.3568], ["C", 0.3333, 0.5, 0.3568], ["C", 0.5, 0.8333, 0.3568], ["C", 0.5, 0.3333, 0.3568], ["C", 0.6667, 0.6667, 0.3568], ["C", 0.8333, 0.0, 0.3568], ["C", 0.6667, 0.1667, 0.3568], ["C", 0.8333, 0.5, 0.3568], ["C", 0.0, 0.8333, 0.3568], ["C", 0.0, 0.3333, 0.3568], ["H", 0.1667, 0.6667, 0.3339], ["H", 0.3333, 0.0, 0.3339], ["H", 0.1667, 0.1667, 0.3339], ["H", 0.3333, 0.5, 0.3339], ["H", 0.5, 0.8333, 0.3339], ["H", 0.5, 0.3333, 0.3339], ["H", 0.6667, 0.6667, 0.3339], ["H", 0.8333, 0.0, 0.3339], ["H", 0.6667, 0.1667, 0.3339], ["H", 0.8333, 0.5, 0.3339], ["H", 0.0, 0.8333, 0.3339], ["H", 0.0, 0.3333, 0.3339], ["Si", 0.998, 0.498, 0.9976], ["Si", 0.1642, 0.8344, 0.0025], ["Si", 0.0003, 0.9957, 0.9994], ["Si", 0.1621, 0.3346, 0.9997], ["Si", 0.3337, 0.6658, 0.0021], ["Si", 0.3329, 0.1773, 0.9983], ["Si", 0.5025, 0.5057, 0.9996], ["Si", 0.6649, 0.833, 0.9983], ["Si", 0.4949, 0.9983, 0.9986], ["Si", 0.6635, 0.3282, 0.9986], ["Si", 0.8303, 0.6664, 0.0007], ["Si", 0.8314, 0.1644, 0.9995], ["C", 0.1641, 0.6647, 0.0135], ["C", 0.3323, 0.0051, 0.0126], ["C", 0.1635, 0.1674, 0.0133], ["C", 0.3323, 0.4986, 0.0137], ["C", 0.5001, 0.8349, 0.013], ["C", 0.5024, 0.3377, 0.0127], ["C", 0.666, 0.6696, 0.0135], ["C", 0.8321, 0.9982, 0.0125], ["C", 0.6637, 0.163, 0.0125], ["C", 0.8316, 0.4979, 0.012], ["C", 0.9971, 0.831, 0.0143], ["C", 0.9957, 0.3333, 0.0129], ["Si", 0.1656, 0.6655, 0.0539], ["Si", 0.3337, 0.0018, 0.0534], ["Si", 0.1662, 0.1668, 0.0534], ["Si", 0.3331, 0.4991, 0.0539], ["Si", 0.5008, 0.8342, 0.0536], ["Si", 0.5005, 0.3342, 0.0532], ["Si", 0.6664, 0.6672, 0.0537], ["Si", 0.8331, 0.9997, 0.0532], ["Si", 0.6661, 0.1659, 0.0533], ["Si", 0.8331, 0.4992, 0.0531], ["Si", 0.9993, 0.8332, 0.0542], ["Si", 0.9991, 0.3333, 0.0534], ["C", 0.1667, 0.5, 0.0671], ["C", 0.3333, 0.8333, 0.0671], ["C", 0.1667, 1.0, 0.0671], ["C", 0.3333, 0.3333, 0.0671], ["C", 0.5, 0.6667, 0.0671], ["C", 0.5, 0.1667, 0.0671], ["C", 0.6667, 0.5, 0.0671], ["C", 0.8333, 0.8333, 0.0671], ["C", 0.6667, 1.0, 0.0671], ["C", 0.8333, 0.3333, 0.0671], ["C", 0.0, 0.6667, 0.0671], ["C", 0.0, 0.1667, 0.0671], ["Si", 0.1667, 0.5, 0.1076], ["Si", 0.3333, 0.8333, 0.1076], ["Si", 0.1667, 1.0, 0.1076], ["Si", 0.3333, 0.3333, 0.1076], ["Si", 0.5, 0.6667, 0.1076], ["Si", 0.5, 0.1667, 0.1076], ["Si", 0.6667, 0.5, 0.1076], ["Si", 0.8333, 0.8333, 0.1076], ["Si", 0.6667, 1.0, 0.1076], ["Si", 0.8333, 0.3333, 0.1076], ["Si", 0.0, 0.6667, 0.1076], ["Si", 0.0, 0.1667, 0.1076], ["C", 0.1667, 0.6667, 0.121], ["C", 0.3333, 0.0, 0.121], ["C", 0.1667, 0.1667, 0.121], ["C", 0.3333, 0.5, 0.121], ["C", 0.5, 0.8333, 0.121], ["C", 0.5, 0.3333, 0.121], ["C", 0.6667, 0.6667, 0.121], ["C", 0.8333, 0.0, 0.121], ["C", 0.6667, 0.1667, 0.121], ["C", 0.8333, 0.5, 0.121], ["C", 0.0, 0.8333, 0.121], ["C", 0.0, 0.3333, 0.121], ["Si", 0.1667, 0.6667, 0.1614], ["Si", 0.3333, 0.0, 0.1614], ["Si", 0.1667, 0.1667, 0.1614], ["Si", 0.3333, 0.5, 0.1614], ["Si", 0.5, 0.8333, 0.1614], ["Si", 0.5, 0.3333, 0.1614], ["Si", 0.6667, 0.6667, 0.1614], ["Si", 0.8333, 0.0, 0.1614], ["Si", 0.6667, 0.1667, 0.1614], ["Si", 0.8333, 0.5, 0.1614], ["Si", 0.0, 0.8333, 0.1614], ["Si", 0.0, 0.3333, 0.1614], ["C", 1.0, 0.5, 0.1747], ["C", 0.1667, 0.8333, 0.1747], ["C", 0.0, 0.0, 0.1747], ["C", 0.1667, 0.3333, 0.1747], ["C", 0.3333, 0.6667, 0.1747], ["C", 0.3333, 0.1667, 0.1747], ["C", 0.5, 0.5, 0.1747], ["C", 0.6667, 0.8333, 0.1747], ["C", 0.5, 1.0, 0.1747], ["C", 0.6667, 0.3333, 0.1747], ["C", 0.8333, 0.6667, 0.1747], ["C", 0.8333, 0.1667, 0.1747], ["Si", 1.0, 0.5, 0.2151], ["Si", 0.1667, 0.8333, 0.2151], ["Si", 0.0, 0.0, 0.2151], ["Si", 0.1667, 0.3333, 0.2151], ["Si", 0.3333, 0.6667, 0.2151], ["Si", 0.3333, 0.1667, 0.2151], ["Si", 0.5, 0.5, 0.2151], ["Si", 0.6667, 0.8333, 0.2151], ["Si", 0.5, 1.0, 0.2151], ["Si", 0.6667, 0.3333, 0.2151], ["Si", 0.8333, 0.6667, 0.2151], ["Si", 0.8333, 0.1667, 0.2151], ["C", 0.1667, 0.6667, 0.2286], ["C", 0.3333, 0.0, 0.2286], ["C", 0.1667, 0.1667, 0.2286], ["C", 0.3333, 0.5, 0.2286], ["C", 0.5, 0.8333, 0.2286], ["C", 0.5, 0.3333, 0.2286], ["C", 0.6667, 0.6667, 0.2286], ["C", 0.8333, 0.0, 0.2286], ["C", 0.6667, 0.1667, 0.2286], ["C", 0.8333, 0.5, 0.2286], ["C", 0.0, 0.8333, 0.2286], ["C", 0.0, 0.3333, 0.2286], ["H", 0.1667, 0.6667, 0.2515], ["H", 0.3333, 0.0, 0.2515], ["H", 0.1667, 0.1667, 0.2515], ["H", 0.3333, 0.5, 0.2515], ["H", 0.5, 0.8333, 0.2515], ["H", 0.5, 0.3333, 0.2515], ["H", 0.6667, 0.6667, 0.2515], ["H", 0.8333, 0.0, 0.2515], ["H", 0.6667, 0.1667, 0.2515], ["H", 0.8333, 0.5, 0.2515], ["H", 0.0, 0.8333, 0.2515], ["H", 0.0, 0.3333, 0.2515], ["N", 0.8298, 0.6716, 0.6258], ["Y", 0.1699, 0.4781, 0.6563], ["O", 0.6075, 0.6838, 0.8934], ["N", 0.238, 0.2974, 0.6748], ["O", 0.8388, 0.1604, 0.9637], ["O", 0.0072, 0.1721, 0.9114], ["Ga", 0.2684, 0.8831, 0.7612], ["O", 0.637, 0.9347, 0.9063], ["N", 0.8415, 0.8744, 0.8615], ["N", 0.9986, 0.9825, 0.9628], ["Ga", 0.177, 0.6809, 0.9517], ["N", 0.0267, 0.9045, 0.6781], ["Ga", 0.3852, 0.101, 0.8762], ["O", 0.4054, 0.1266, 0.8102], ["O", 0.6135, 0.7124, 0.6726], ["Ga", 0.0428, 0.6348, 0.8057], ["Ga", 0.5098, 0.3307, 0.6367], ["O", 0.4919, 0.9912, 0.6208], ["Ga", 0.335, 0.364, 0.9489], ["Y", 0.0721, 0.0874, 0.8739], ["Y", 0.3062, 0.2687, 0.8159], ["O", 0.1068, 0.8809, 0.7456], ["O", 0.4996, 0.5215, 0.9643], ["O", 0.3371, 0.6605, 0.6224], ["O", 0.482, 0.1339, 0.9101], ["O", 0.6724, 0.3385, 0.6196], ["O", 0.1705, 0.3392, 0.6191], ["N", 0.6031, 0.4349, 0.6695], ["O", 0.6325, 0.8275, 0.7391], ["Ga", 0.1527, 0.8242, 0.6806], ["Y", 0.9657, 0.636, 0.7359], ["N", 0.008, 0.5085, 0.9593], ["N", 0.3395, 0.172, 0.6229], ["N", 0.672, 0.4798, 0.8583], ["Y", 0.636, 0.6497, 0.765], ["Y", 0.2958, 0.0144, 0.9384], ["Y", 0.835, 0.8244, 0.9346], ["Ga", 0.7329, 0.3486, 0.8714], ["Ga", 0.5102, 0.0321, 0.8291], ["O", 0.953, 0.0466, 0.7272], ["N", 0.338, 0.2006, 0.9622], ["O", 0.398, 0.6131, 0.7749], ["Ga", 0.8269, 0.0205, 0.6375], ["O", 0.4855, 0.9937, 0.9633], ["Y", 0.3704, 0.6775, 0.8156], ["O", 0.3316, 0.6681, 0.967], ["O", 0.5273, 0.4072, 0.7828], ["O", 0.8747, 0.5339, 0.783], ["Ga", 0.9182, 0.8473, 0.8264], ["Ga", 0.6574, 0.8659, 0.8706], ["O", 0.4416, 0.4883, 0.7272], ["Ga", 0.4036, 0.3265, 0.7511], ["Y", 0.66, 0.1244, 0.9314], ["Y", 0.1158, 0.7478, 0.882], ["O", 0.6711, 0.1667, 0.7161], ["N", 0.9036, 0.6884, 0.9057], ["Ga", 0.9944, 0.8515, 0.6386], ["N", 0.3927, 0.2099, 0.7199], ["Ga", 0.4542, 0.0725, 0.7117], ["O", 0.6691, 0.3155, 0.9637], ["N", 0.3568, 0.9579, 0.6773], ["Ga", 0.3375, 0.0004, 0.6384], ["Y", 0.1152, 0.4012, 0.7715], ["O", 0.8214, 0.6673, 0.9656], ["Ga", 0.2262, 0.9518, 0.8193], ["Y", 0.7902, 0.8443, 0.7031], ["Y", 0.3766, 0.6806, 0.7288], ["Y", 0.4546, 0.4626, 0.8751], ["Ga", 0.4362, 0.3801, 0.6934], ["N", 0.5865, 0.903, 0.8354], ["O", 0.8109, 0.3327, 0.9058], ["O", 0.0999, 0.5243, 0.8784], ["Y", 0.6795, 0.3593, 0.8086], ["O", 0.8416, 0.3317, 0.8401], ["O", 0.5045, 0.4964, 0.6194], ["O", 0.5708, 0.1837, 0.8556], ["N", 0.1551, 0.3374, 0.9628], ["Y", 0.1498, 0.102, 0.7044], ["O", 0.6572, 0.8241, 0.9627], ["Ga", 0.1804, 0.1922, 0.6396], ["O", 0.0089, 0.5006, 0.6223], ["O", 0.3279, 0.4637, 0.9147], ["Y", 0.0814, 0.4045, 0.9182], ["O", 0.1383, 0.5682, 0.743], ["O", 0.913, 0.1615, 0.7801], ["O", 0.9915, 0.7198, 0.837], ["O", 0.0185, 0.636, 0.688], ["O", 0.2204, 0.2568, 0.7701], ["O", 0.1626, 0.8301, 0.9672], ["O", 0.3248, 0.6525, 0.6832], ["O", 0.2677, 0.7488, 0.9172], ["Y", 0.8498, 0.4821, 0.6545], ["Y", 0.8215, 0.1155, 0.8229], ["Ga", 0.0461, 0.4142, 0.8459], ["Y", 0.6677, 0.0396, 0.7538], ["N", 0.4269, 0.9285, 0.7399], ["O", 0.3186, 0.2278, 0.8641], ["O", 0.3173, 0.9294, 0.853], ["O", 0.8166, 0.8227, 0.7924], ["N", 0.0013, 0.0247, 0.6233], ["Ga", 0.7832, 0.6693, 0.8749], ["Ga", 0.0104, 0.1513, 0.9512], ["Ga", 0.653, 0.6153, 0.6466], ["O", 0.6538, 0.1385, 0.7972], ["O", 0.1847, 0.9814, 0.8958], ["O", 0.0384, 0.2366, 0.8465], ["O", 0.6706, 0.847, 0.6198], ["N", 0.1233, 0.5127, 0.8121], ["N", 0.1612, 0.8454, 0.6246], ["Ga", 0.7948, 0.1768, 0.6873], ["O", 0.7851, 0.6706, 0.7317], ["N", 0.2298, 0.8055, 0.7973], ["Y", 0.4757, 0.7206, 0.9295], ["O", 0.8322, 0.1736, 0.619], ["Y", 0.4951, 0.8213, 0.6555], ["Y", 0.0056, 0.0138, 0.7706], ["Y", 0.8177, 0.4995, 0.9375], ["N", 0.0984, 0.0257, 0.8191], ["N", 0.7423, 0.0003, 0.6733], ["O", 0.3808, 0.4937, 0.8354], ["O", 0.931, 0.3519, 0.6759]]}, "structure_after_r2scan": {"lattice_angstrom": [[9.228, 5.328, 0.0], [-9.228, 5.328, 0.0], [0.0, 0.0, 46.814]], "sites_fractional": [["Si", 0.0037, 0.5009, 0.5869], ["Si", 0.1656, 0.832, 0.5879], ["Si", 0.0007, 0.0055, 0.5855], ["Si", 0.1674, 0.3361, 0.5844], ["Si", 0.3344, 0.6661, 0.5873], ["Si", 0.3352, 0.1668, 0.5845], ["Si", 0.5004, 0.5012, 0.5841], ["Si", 0.6673, 0.8354, 0.5847], ["Si", 0.5013, 0.9988, 0.5854], ["Si", 0.6706, 0.3335, 0.5842], ["Si", 0.8315, 0.666, 0.5877], ["Si", 0.8341, 0.1699, 0.5848], ["C", 0.1686, 0.6678, 0.5734], ["C", 0.3332, 0.9987, 0.5726], ["C", 0.1688, 0.1687, 0.572], ["C", 0.3344, 0.5016, 0.5719], ["C", 0.4996, 0.8323, 0.5722], ["C", 0.5019, 0.334, 0.5717], ["C", 0.6677, 0.6677, 0.5724], ["C", 0.8341, 0.0019, 0.5716], ["C", 0.6662, 0.1661, 0.5716], ["C", 0.8367, 0.5025, 0.5729], ["C", 0.9991, 0.8341, 0.5737], ["C", 0.0012, 0.3356, 0.5717], ["Si", 0.1671, 0.667, 0.5325], ["Si", 0.3329, 0.9991, 0.5319], ["Si", 0.1668, 0.1667, 0.5315], ["Si", 0.3334, 0.5007, 0.5316], ["Si", 0.4994, 0.8328, 0.5318], ["Si", 0.5001, 0.3331, 0.5314], ["Si", 0.6673, 0.667, 0.5318], ["Si", 0.8335, 0.0002, 0.5315], ["Si", 0.6664, 0.1662, 0.5315], ["Si", 0.8345, 0.501, 0.5321], ["Si", 0.9995, 0.8329, 0.5325], ["Si", 0.0002, 0.3341, 0.5316], ["C", 0.1667, 0.5, 0.5183], ["C", 0.3333, 0.8333, 0.5183], ["C", 0.1667, 1.0, 0.5183], ["C", 0.3333, 0.3333, 0.5183], ["C", 0.5, 0.6667, 0.5183], ["C", 0.5, 0.1667, 0.5183], ["C", 0.6667, 0.5, 0.5183], ["C", 0.8333, 0.8333, 0.5183], ["C", 0.6667, 1.0, 0.5183], ["C", 0.8333, 0.3333, 0.5183], ["C", 0.0, 0.6667, 0.5183], ["C", 0.0, 0.1667, 0.5183], ["Si", 0.1667, 0.5, 0.4778], ["Si", 0.3333, 0.8333, 0.4778], ["Si", 0.1667, 1.0, 0.4778], ["Si", 0.3333, 0.3333, 0.4778], ["Si", 0.5, 0.6667, 0.4778], ["Si", 0.5, 0.1667, 0.4778], ["Si", 0.6667, 0.5, 0.4778], ["Si", 0.8333, 0.8333, 0.4778], ["Si", 0.6667, 1.0, 0.4778], ["Si", 0.8333, 0.3333, 0.4778], ["Si", 0.0, 0.6667, 0.4778], ["Si", 0.0, 0.1667, 0.4778], ["C", 0.1667, 0.6667, 0.4643], ["C", 0.3333, 0.0, 0.4643], ["C", 0.1667, 0.1667, 0.4643], ["C", 0.3333, 0.5, 0.4643], ["C", 0.5, 0.8333, 0.4643], ["C", 0.5, 0.3333, 0.4643], ["C", 0.6667, 0.6667, 0.4643], ["C", 0.8333, 0.0, 0.4643], ["C", 0.6667, 0.1667, 0.4643], ["C", 0.8333, 0.5, 0.4643], ["C", 0.0, 0.8333, 0.4643], ["C", 0.0, 0.3333, 0.4643], ["Si", 0.1667, 0.6667, 0.424], ["Si", 0.3333, 0.0, 0.424], ["Si", 0.1667, 0.1667, 0.424], ["Si", 0.3333, 0.5, 0.424], ["Si", 0.5, 0.8333, 0.424], ["Si", 0.5, 0.3333, 0.424], ["Si", 0.6667, 0.6667, 0.424], ["Si", 0.8333, 0.0, 0.424], ["Si", 0.6667, 0.1667, 0.424], ["Si", 0.8333, 0.5, 0.424], ["Si", 0.0, 0.8333, 0.424], ["Si", 0.0, 0.3333, 0.424], ["C", 1.0, 0.5, 0.4107], ["C", 0.1667, 0.8333, 0.4107], ["C", 0.0, 0.0, 0.4107], ["C", 0.1667, 0.3333, 0.4107], ["C", 0.3333, 0.6667, 0.4107], ["C", 0.3333, 0.1667, 0.4107], ["C", 0.5, 0.5, 0.4107], ["C", 0.6667, 0.8333, 0.4107], ["C", 0.5, 1.0, 0.4107], ["C", 0.6667, 0.3333, 0.4107], ["C", 0.8333, 0.6667, 0.4107], ["C", 0.8333, 0.1667, 0.4107], ["Si", 1.0, 0.5, 0.3703], ["Si", 0.1667, 0.8333, 0.3703], ["Si", 0.0, 0.0, 0.3703], ["Si", 0.1667, 0.3333, 0.3703], ["Si", 0.3333, 0.6667, 0.3703], ["Si", 0.3333, 0.1667, 0.3703], ["Si", 0.5, 0.5, 0.3703], ["Si", 0.6667, 0.8333, 0.3703], ["Si", 0.5, 1.0, 0.3703], ["Si", 0.6667, 0.3333, 0.3703], ["Si", 0.8333, 0.6667, 0.3703], ["Si", 0.8333, 0.1667, 0.3703], ["C", 0.1667, 0.6667, 0.3568], ["C", 0.3333, 0.0, 0.3568], ["C", 0.1667, 0.1667, 0.3568], ["C", 0.3333, 0.5, 0.3568], ["C", 0.5, 0.8333, 0.3568], ["C", 0.5, 0.3333, 0.3568], ["C", 0.6667, 0.6667, 0.3568], ["C", 0.8333, 0.0, 0.3568], ["C", 0.6667, 0.1667, 0.3568], ["C", 0.8333, 0.5, 0.3568], ["C", 0.0, 0.8333, 0.3568], ["C", 0.0, 0.3333, 0.3568], ["H", 0.1667, 0.6667, 0.3339], ["H", 0.3333, 0.0, 0.3339], ["H", 0.1667, 0.1667, 0.3339], ["H", 0.3333, 0.5, 0.3339], ["H", 0.5, 0.8333, 0.3339], ["H", 0.5, 0.3333, 0.3339], ["H", 0.6667, 0.6667, 0.3339], ["H", 0.8333, 0.0, 0.3339], ["H", 0.6667, 0.1667, 0.3339], ["H", 0.8333, 0.5, 0.3339], ["H", 0.0, 0.8333, 0.3339], ["H", 0.0, 0.3333, 0.3339], ["Si", 0.9986, 0.4959, 0.9979], ["Si", 0.1647, 0.8322, 0.0021], ["Si", 0.0002, 0.994, 0.9994], ["Si", 0.1627, 0.3328, 0.9997], ["Si", 0.3344, 0.6647, 0.0024], ["Si", 0.3331, 0.1739, 0.9983], ["Si", 0.502, 0.504, 0.9997], ["Si", 0.6661, 0.8311, 0.9989], ["Si", 0.496, 0.9962, 0.9989], ["Si", 0.6638, 0.3264, 0.9986], ["Si", 0.8301, 0.6632, 0.0006], ["Si", 0.8323, 0.1628, 0.9998], ["C", 0.1649, 0.6637, 0.0136], ["C", 0.3325, 0.0026, 0.0125], ["C", 0.1643, 0.1658, 0.0132], ["C", 0.3324, 0.4973, 0.0138], ["C", 0.5008, 0.8332, 0.0132], ["C", 0.5023, 0.3359, 0.0125], ["C", 0.6665, 0.6672, 0.0136], ["C", 0.8328, 0.997, 0.0128], ["C", 0.6644, 0.1616, 0.0126], ["C", 0.8318, 0.4959, 0.0121], ["C", 0.9975, 0.8289, 0.0139], ["C", 0.9965, 0.3315, 0.013], ["Si", 0.1655, 0.6654, 0.0539], ["Si", 0.3336, 0.0014, 0.0533], ["Si", 0.1662, 0.1665, 0.0534], ["Si", 0.3331, 0.4987, 0.0539], ["Si", 0.5009, 0.834, 0.0537], ["Si", 0.5005, 0.334, 0.0532], ["Si", 0.6664, 0.6667, 0.0538], ["Si", 0.8331, 0.9993, 0.0533], ["Si", 0.6662, 0.1655, 0.0533], ["Si", 0.8331, 0.4989, 0.0531], ["Si", 0.9993, 0.8328, 0.054], ["Si", 0.9992, 0.3331, 0.0535], ["C", 0.1667, 0.5, 0.0671], ["C", 0.3333, 0.8333, 0.0671], ["C", 0.1667, 1.0, 0.0671], ["C", 0.3333, 0.3333, 0.0671], ["C", 0.5, 0.6667, 0.0671], ["C", 0.5, 0.1667, 0.0671], ["C", 0.6667, 0.5, 0.0671], ["C", 0.8333, 0.8333, 0.0671], ["C", 0.6667, 1.0, 0.0671], ["C", 0.8333, 0.3333, 0.0671], ["C", 0.0, 0.6667, 0.0671], ["C", 0.0, 0.1667, 0.0671], ["Si", 0.1667, 0.5, 0.1076], ["Si", 0.3333, 0.8333, 0.1076], ["Si", 0.1667, 1.0, 0.1076], ["Si", 0.3333, 0.3333, 0.1076], ["Si", 0.5, 0.6667, 0.1076], ["Si", 0.5, 0.1667, 0.1076], ["Si", 0.6667, 0.5, 0.1076], ["Si", 0.8333, 0.8333, 0.1076], ["Si", 0.6667, 1.0, 0.1076], ["Si", 0.8333, 0.3333, 0.1076], ["Si", 0.0, 0.6667, 0.1076], ["Si", 0.0, 0.1667, 0.1076], ["C", 0.1667, 0.6667, 0.121], ["C", 0.3333, 0.0, 0.121], ["C", 0.1667, 0.1667, 0.121], ["C", 0.3333, 0.5, 0.121], ["C", 0.5, 0.8333, 0.121], ["C", 0.5, 0.3333, 0.121], ["C", 0.6667, 0.6667, 0.121], ["C", 0.8333, 0.0, 0.121], ["C", 0.6667, 0.1667, 0.121], ["C", 0.8333, 0.5, 0.121], ["C", 0.0, 0.8333, 0.121], ["C", 0.0, 0.3333, 0.121], ["Si", 0.1667, 0.6667, 0.1614], ["Si", 0.3333, 0.0, 0.1614], ["Si", 0.1667, 0.1667, 0.1614], ["Si", 0.3333, 0.5, 0.1614], ["Si", 0.5, 0.8333, 0.1614], ["Si", 0.5, 0.3333, 0.1614], ["Si", 0.6667, 0.6667, 0.1614], ["Si", 0.8333, 0.0, 0.1614], ["Si", 0.6667, 0.1667, 0.1614], ["Si", 0.8333, 0.5, 0.1614], ["Si", 0.0, 0.8333, 0.1614], ["Si", 0.0, 0.3333, 0.1614], ["C", 1.0, 0.5, 0.1747], ["C", 0.1667, 0.8333, 0.1747], ["C", 0.0, 0.0, 0.1747], ["C", 0.1667, 0.3333, 0.1747], ["C", 0.3333, 0.6667, 0.1747], ["C", 0.3333, 0.1667, 0.1747], ["C", 0.5, 0.5, 0.1747], ["C", 0.6667, 0.8333, 0.1747], ["C", 0.5, 1.0, 0.1747], ["C", 0.6667, 0.3333, 0.1747], ["C", 0.8333, 0.6667, 0.1747], ["C", 0.8333, 0.1667, 0.1747], ["Si", 1.0, 0.5, 0.2151], ["Si", 0.1667, 0.8333, 0.2151], ["Si", 0.0, 0.0, 0.2151], ["Si", 0.1667, 0.3333, 0.2151], ["Si", 0.3333, 0.6667, 0.2151], ["Si", 0.3333, 0.1667, 0.2151], ["Si", 0.5, 0.5, 0.2151], ["Si", 0.6667, 0.8333, 0.2151], ["Si", 0.5, 1.0, 0.2151], ["Si", 0.6667, 0.3333, 0.2151], ["Si", 0.8333, 0.6667, 0.2151], ["Si", 0.8333, 0.1667, 0.2151], ["C", 0.1667, 0.6667, 0.2286], ["C", 0.3333, 0.0, 0.2286], ["C", 0.1667, 0.1667, 0.2286], ["C", 0.3333, 0.5, 0.2286], ["C", 0.5, 0.8333, 0.2286], ["C", 0.5, 0.3333, 0.2286], ["C", 0.6667, 0.6667, 0.2286], ["C", 0.8333, 0.0, 0.2286], ["C", 0.6667, 0.1667, 0.2286], ["C", 0.8333, 0.5, 0.2286], ["C", 0.0, 0.8333, 0.2286], ["C", 0.0, 0.3333, 0.2286], ["H", 0.1667, 0.6667, 0.2515], ["H", 0.3333, 0.0, 0.2515], ["H", 0.1667, 0.1667, 0.2515], ["H", 0.3333, 0.5, 0.2515], ["H", 0.5, 0.8333, 0.2515], ["H", 0.5, 0.3333, 0.2515], ["H", 0.6667, 0.6667, 0.2515], ["H", 0.8333, 0.0, 0.2515], ["H", 0.6667, 0.1667, 0.2515], ["H", 0.8333, 0.5, 0.2515], ["H", 0.0, 0.8333, 0.2515], ["H", 0.0, 0.3333, 0.2515], ["N", 0.8305, 0.6682, 0.6258], ["Y", 0.1703, 0.4784, 0.6565], ["O", 0.6188, 0.6694, 0.8953], ["N", 0.2407, 0.2907, 0.6752], ["O", 0.8405, 0.1581, 0.964], ["O", 0.014, 0.1705, 0.9106], ["Ga", 0.2725, 0.8616, 0.7603], ["O", 0.6491, 0.9211, 0.9084], ["N", 0.8535, 0.8614, 0.8624], ["N", 0.9967, 0.9799, 0.9627], ["Ga", 0.1763, 0.6744, 0.9518], ["N", 0.0257, 0.8903, 0.6782], ["Ga", 0.3897, 0.0939, 0.8759], ["O", 0.4085, 0.1438, 0.8089], ["O", 0.6143, 0.7068, 0.6728], ["Ga", 0.051, 0.6232, 0.8045], ["Ga", 0.5098, 0.3283, 0.6366], ["O", 0.493, 0.9895, 0.6207], ["Ga", 0.3343, 0.3559, 0.9489], ["Y", 0.0774, 0.0765, 0.8748], ["Y", 0.2862, 0.2604, 0.8171], ["O", 0.112, 0.8674, 0.7461], ["O", 0.4964, 0.5187, 0.9642], ["O", 0.3378, 0.6594, 0.6224], ["O", 0.4885, 0.1224, 0.9094], ["O", 0.6714, 0.3355, 0.6195], ["O", 0.1706, 0.3373, 0.6195], ["N", 0.6044, 0.43, 0.6694], ["O", 0.6459, 0.8234, 0.7379], ["Ga", 0.1564, 0.814, 0.6784], ["Y", 0.9717, 0.6267, 0.7348], ["N", 0.009, 0.5028, 0.9599], ["N", 0.3397, 0.1704, 0.6228], ["N", 0.6799, 0.4649, 0.8596], ["Y", 0.6487, 0.6445, 0.7653], ["Y", 0.3027, 0.0104, 0.9385], ["Y", 0.8375, 0.8168, 0.9348], ["Ga", 0.7438, 0.3343, 0.871], ["Ga", 0.5205, 0.0065, 0.8332], ["O", 0.9657, 0.0399, 0.7267], ["N", 0.3389, 0.1939, 0.9619], ["O", 0.4366, 0.6356, 0.7754], ["Ga", 0.8277, 0.0168, 0.6372], ["O", 0.4877, 0.9905, 0.9634], ["Y", 0.3766, 0.665, 0.8155], ["O", 0.3328, 0.6667, 0.9673], ["O", 0.541, 0.4067, 0.7815], ["O", 0.8911, 0.5183, 0.7802], ["Ga", 0.9296, 0.8341, 0.8268], ["Ga", 0.6684, 0.8481, 0.8731], ["O", 0.4445, 0.481, 0.7275], ["Ga", 0.4055, 0.3202, 0.752], ["Y", 0.6646, 0.1135, 0.9318], ["Y", 0.1218, 0.7345, 0.881], ["O", 0.6749, 0.1596, 0.7168], ["N", 0.9181, 0.6816, 0.9062], ["Ga", 0.9946, 0.8478, 0.6385], ["N", 0.3974, 0.2035, 0.7207], ["Ga", 0.457, 0.0645, 0.712], ["O", 0.6693, 0.3116, 0.9638], ["N", 0.3579, 0.9595, 0.677], ["Ga", 0.3404, 0.0008, 0.6381], ["Y", 0.0897, 0.3782, 0.7695], ["O", 0.821, 0.6593, 0.9654], ["Ga", 0.2467, 0.9573, 0.8168], ["Y", 0.7979, 0.8385, 0.7023], ["Y", 0.3886, 0.6701, 0.7285], ["Y", 0.4631, 0.453, 0.8753], ["Ga", 0.4394, 0.3723, 0.6939], ["N", 0.5942, 0.8808, 0.8387], ["O", 0.8184, 0.3219, 0.9062], ["O", 0.1013, 0.509, 0.8758], ["Y", 0.6523, 0.3211, 0.8096], ["O", 0.8429, 0.3012, 0.84], ["O", 0.5055, 0.4941, 0.6195], ["O", 0.5741, 0.1741, 0.8547], ["N", 0.1565, 0.3338, 0.9626], ["Y", 0.1584, 0.0906, 0.7036], ["O", 0.6606, 0.8202, 0.9635], ["Ga", 0.1812, 0.1908, 0.6396], ["O", 0.009, 0.4979, 0.622], ["O", 0.3333, 0.4526, 0.9142], ["Y", 0.0887, 0.4056, 0.9174], ["O", 0.1529, 0.567, 0.7432], ["O", 0.9043, 0.1418, 0.7789], ["O", 0.9951, 0.7008, 0.8366], ["O", 0.0279, 0.6247, 0.6862], ["O", 0.2187, 0.256, 0.7702], ["O", 0.1649, 0.8265, 0.9667], ["O", 0.3292, 0.6516, 0.6829], ["O", 0.2606, 0.7172, 0.9163], ["Y", 0.8491, 0.4744, 0.6538], ["Y", 0.8251, 0.0864, 0.8224], ["Ga", 0.0486, 0.3956, 0.8438], ["Y", 0.6671, 0.0234, 0.7536], ["N", 0.4308, 0.9156, 0.7386], ["O", 0.3222, 0.22, 0.8649], ["O", 0.3299, 0.9263, 0.8513], ["O", 0.824, 0.819, 0.7935], ["N", 0.0024, 0.0219, 0.6235], ["Ga", 0.7953, 0.6544, 0.8755], ["Ga", 0.0101, 0.1489, 0.9508], ["Ga", 0.6545, 0.6116, 0.6465], ["O", 0.6397, 0.0997, 0.7994], ["O", 0.1939, 0.9712, 0.895], ["O", 0.0537, 0.2216, 0.8432], ["O", 0.6719, 0.844, 0.6199], ["N", 0.1284, 0.4955, 0.8101], ["N", 0.1634, 0.8436, 0.625], ["Ga", 0.7954, 0.1698, 0.6873], ["O", 0.7976, 0.6694, 0.7313], ["N", 0.2402, 0.7978, 0.7975], ["Y", 0.4797, 0.7033, 0.9315], ["O", 0.8309, 0.1697, 0.6192], ["Y", 0.4974, 0.8176, 0.655], ["Y", 0.0112, 0.9989, 0.7696], ["Y", 0.8203, 0.4906, 0.9376], ["N", 0.104, 0.0113, 0.8186], ["N", 0.7466, 0.9946, 0.6734], ["O", 0.3859, 0.4854, 0.8363], ["O", 0.9309, 0.3456, 0.6762]]}, "definitions": "The barrier for holes is the channel's valence edge less the insulator's, and that for electrons is the insulator's conduction edge less the channel's. By our own rule, the glass's valence edge passes over one filled level for every 20 anions, which in oxides usually puts it 0.2 to 0.7 eV under the highest, and with nitrogen can put it further. Its conduction edge passes over up to as many empty levels that are spread over fewer than ten atoms.", "run_times": ["r²SCAN and HSE06 on the channel's crystal (8 atoms): 8 s on 16 vCPUs (Intel Xeon).", "melt, quench and vibrations of the glass with PET-MAD, 6 runs (115 atoms): 844 to 1,939 s each on 4 vCPUs (AMD EPYC, Intel Xeon).", "r²SCAN relaxation of the glass in the DFT code, 6 runs (115 atoms): 233 to 443 s each on 16 vCPUs (Intel Xeon).", "levels of the glass in the DFT code, once with HSE06 and twice with dielectric-dependent PBE0, 6 runs (115 atoms): 599 to 1,135 s each on 16 vCPUs (Intel Xeon).", "melt and quench of the insulator on the channel with PET-MAD, 10 runs (289 atoms): 1,073 to 1,561 s each on 16 vCPUs (AMD EPYC).", "r²SCAN relaxation of the stack in the DFT code, 10 runs (385 atoms): 336 to 670 s each on 16 vCPUs (Intel Xeon)."]}